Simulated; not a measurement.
{"formula": "YPdTeO6", "space_group": "P-31c", "property": "band gap and magnetic moments under pressure", "method": {"name": "r²SCAN, from cells of slightly less and more volume with the shape and atoms relaxed, at 0 K", "program": "dft", "known_error": "In our tests of r²SCAN on nine mostly stiff crystals without moments, the gap's dE/d ln V was on average 1.0 eV from the measured one and its dE/dP 7 meV per GPa, though a soft crystal's error per GPa can be many times that, and those tests say nothing of a magnet's slopes."}, "notes": ["The slopes leave out spin–orbit coupling, which can change them.", "The remaining notes are on the crystal's structure and ground state.", "r²SCAN can choose the wrong magnetic order, or give one to a crystal that really has none."], "caution": "Some of these results are doubtful; see the notes after them.", "structure": {"cell": {"a": 5.25, "c": 9.664}, "sites": [["Y", "2b", 0, 0, 0], ["Pd", "2c", "1/3", "2/3", 0.25], ["Te", "2d", "2/3", "1/3", 0.25], ["O", "12i", 0.024, 0.3674, 0.6377]], "relaxed_in": "r²SCAN", "starting_structure": "a calculated one from the Alexandria database"}, "values": {"gap_slope_with_pressure_meV_per_GPa": -0.1, "gap_slope_with_log_volume_eV": 0.01, "least_direct_gap_slope_with_log_volume_eV": 0.06, "log_moment_slope_with_log_volume": 0.11, "hydrostatic_bulk_modulus_GPa": 147}, "ground_state": {"method": "r²SCAN", "program": "dft", "energy_above_hull_meV_per_atom": 16, "band_gap_eV": 0.75, "band_gap_with_spin_orbit_eV": 0.75, "magnetic_order": "antiferromagnetic"}, "notes_on_the_results": {"notes": ["With 2% less and more volume (steps of 0.02 in ln V), and the shape and atoms relaxed, in the same magnetic order, the pressure changes by +3.06 and −2.81 GPa, which is a bulk modulus of 147 GPa. Each 1% of volume changes a by 0.21% and c by 0.59%.", "The r²SCAN gap changes by 0 meV when squeezed and by 0 meV when stretched, so dE/d ln V is 0.01 eV and dE/dP is −0.1 meV per GPa.", "The least direct gap changes by −2 meV when squeezed and by +1 meV when stretched, so its dE/d ln V is 0.06 eV and its dE/dP is −0.4 meV per GPa.", "The integral of the spin density's size, which is 0.12 μB per atom, changes by −0.23% when squeezed and by +0.23% when stretched, so d ln m/d ln V is 0.11.", "A small strain leads to a lower energy, so the structure may be unstable, and these results are for it with its symmetry kept.", "A slope of under 1 eV in the volume is within the method's error, so even its sign is unsure.", "The remaining notes are on the crystal's structure and ground state.", "A distortion to a lower symmetry strains the crystal by up to 1.9% and shifts atoms by up to 0.07 Å, which is averaged out in the structure that is given.", "Without a U, the gap in r²SCAN of a compound with moments on an open d shell can be several times too narrow."]}, "run_times": {"this_property": ["r²SCAN relaxation in a fixed cell, 7 runs (18 atoms, 160 k-points, spin-polarised): from 42 s (3 steps) to 91 s (7 steps) on 16 vCPUs (AMD EPYC), summing to 7.6 min.", "r²SCAN single point with band energies, 3 runs (18 atoms, 160 k-points, bands at 57 k-points, spin-polarised): 35 to 38 s each on 16 vCPUs (AMD EPYC), summing to 1.9 min.", "Together these used 2.5 vCPU-hours."]}}